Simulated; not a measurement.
{"formula": "La2PdP2", "space_group": "P6_3/mmc", "property": "band gap", "method": {"name": "HSE06, without phonons or spin–orbit coupling", "program": "dft", "known_error": "In our tests HSE06 closed several narrow gaps, of up to 0.3 eV, and an optical one of 0.75 eV. A zero can also be false where the real crystal has a lower symmetry."}, "structure": {"cell": {"a": 4.28, "c": 15.035}, "sites": [["La", "4f", "1/3", "2/3", 0.6169], ["Pd", "2b", 0, 0, 0.25], ["P", "2a", 0, 0, 0], ["P", "2c", "1/3", "2/3", 0.25]], "relaxed_in": "r²SCAN", "starting_structure": "a calculated one, made by putting other elements into a structure from the Materials Project or the Crystallography Open Database and relaxing it with the learned potential PET-OMat"}, "values": {"band_gap_eV": 0.0}, "ground_state": {"method": "r²SCAN", "program": "dft", "energy_above_hull_meV_per_atom": 1, "band_gap_eV": 0.0, "magnetic_order": "none"}, "notes_on_the_results": {"notes": ["The valence and conduction bands overlap, by at least 0.41 eV."]}, "run_times": {"this_property": ["HSE06 single point with band energies (10 atoms, 98 k-points, bands at 2 k-points): 84 s on 16 vCPUs (AMD EPYC)."]}}